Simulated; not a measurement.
{"formula": "Li2TeCl6", "space_group": "P-31m", "property": "one free layer's structure and bands, and the energy to peel it off the crystal", "method": {"name": "r²SCAN+rVV10, with HSE06 for the gap that is marked so", "program": "dft", "known_error": "In our tests its exfoliation energies lay within the wide scatter of measurements for three crystals and 35% under the one measurement for a fourth, the gaps of 11 monolayers were on average a fifth narrower than tunnelling spectra give on a substrate (which itself narrows them), and the ionisation energies of three dichalcogenides were within 0.15 eV of the usual values on a substrate, so that with the narrow gaps their affinities came out 0.4 to 0.6 eV too large, while wide-gap BN's ionisation energy was 1.5 eV too small. Those tests were all without HSE06."}, "notes": ["The layer's other figures leave out spin–orbit coupling.", "The shortest contact between the crystal's layers is Cl–Cl.", "The layer was relaxed with about 14 Å of vacuum between its images, keeping its symmetry, and wasn't tested for distortions or unstable vibrations. Its cell is converged to about 0.3% by its stress, with any steps made between relaxations in fixed cells.", "The space group and the ground state are the bulk crystal's, as are the sizes of the errors in the later notes, though their warnings about the method hold for the layer too.", "The remaining notes are on the crystal's structure and ground state.", "The gap of a halide in r²SCAN+rVV10 is typically 25 to 35% too narrow, by our tests.", "With spin–orbit coupling a gap in r²SCAN+rVV10 is usually too narrow, so it needn't be nearer the real one than the gap without."], "caution": "Some of these results are doubtful; see the notes after them.", "structure": {"free_layer": {"layer_group_in_its_standard_setting": "p-31m", "cell": {"a": 6.38, "b": 6.38, "gamma": 120.0}, "columns": ["element", "x", "y", "height_Å"], "atoms": [["Li", 0.3333, 0.6667, 0.0], ["Li", 0.6667, 0.3333, 0.0], ["Te", 0.0, 0.0, 0.0], ["Cl", 0.0, 0.3327, -1.423], ["Cl", 0.3327, 0.0, -1.423], ["Cl", 0.6673, 0.6673, -1.423], ["Cl", 0.0, 0.6673, 1.423], ["Cl", 0.3327, 0.3327, 1.423], ["Cl", 0.6673, 0.0, 1.423]], "relaxed_in": "r²SCAN+rVV10"}, "bulk_crystal": {"cell": {"a": 6.38, "c": 5.874}, "sites": [["Li", "2c", "1/3", "2/3", 0], ["Te", "1a", 0, 0, 0], ["Cl", "6k", 0.3335, 0, 0.2415]], "relaxed_in": "r²SCAN+rVV10", "starting_structure": "a calculated one, made by putting other elements into a structure from the Materials Project or the Crystallography Open Database and relaxing it with the learned potential PET-OMat"}}, "values": {"exfoliation_energy_meV_per_Å2": 11.1, "exfoliation_energy_meV_per_atom": 43, "layer_band_gap_eV": 3.27, "layer_gap_is_direct": null, "layer_least_direct_gap_eV": 3.36, "layer_least_direct_gap_at": "Γ", "layer_band_gap_hse06_eV": 3.8, "layer_band_gap_with_spin_orbit_eV": 3.03, "layer_ionisation_energy_eV": 7.58, "layer_electron_affinity_eV": 4.31, "layer_magnetic_order": "none", "layer_thickness_between_outermost_nuclei_Å": 2.85, "layer_strain_when_freed_percent": 0.0, "layer_spacing_in_the_crystal_Å": 5.87, "shortest_contact_between_layers_Å": 3.71}, "ground_state": {"method": "r²SCAN+rVV10", "program": "dft", "energy_above_hull_meV_per_atom": 9, "magnetic_order": "none"}, "notes_on_the_results": {"notes": ["The layer's gap comes out indirect, with its valence top at a point 0.5 of the way from Γ to M and its conduction bottom at Γ, but by under 0.1 eV, too little for the method to settle.", "In HSE06, by the DFT code, at the same positions and without spin–orbit coupling, the layer's gap is 3.80 eV, direct or nearly so. The crystal's gap in HSE06 is 3.43 eV.", "In the DFT code's r²SCAN+rVV10, the layer's gap is 3.03 eV with spin–orbit coupling and 3.27 eV without."]}, "run_times": {"this_property": ["r²SCAN+rVV10 single point, 8 runs (9 atoms): from 3 s (80 k-points) to 11 s (16 k-points, cell with vacuum) on 4 vCPUs, summing to 51 s.", "r²SCAN+rVV10 relaxation in a fixed cell, 2 runs (9 atoms, 16 k-points, cell with vacuum, 4 steps): 7 to 28 s each on 4 vCPUs.", "r²SCAN+rVV10 single point with band energies, 4 runs (9 atoms, 16 k-points, cell with vacuum): from 24 s (bands at 18 k-points) to 29 s (bands at 22 k-points) on 4 vCPUs (Intel Xeon), summing to 1.7 min.", "HSE06 single point with band energies, 2 runs (9 atoms, bands at 3 k-points): 16 s (12 k-points, cell with vacuum) and 30 s (4×4×4 k-mesh) on 16 vCPUs (AMD EPYC).", "r²SCAN+rVV10+SOC single point with band energies, 2 runs (9 atoms, 12 k-points, cell with vacuum): 6 s (bands at 9 k-points) and 13 s (with a search for the band edges over many further k-points) on 16 vCPUs.", "Together these used 30 vCPU-minutes."]}}